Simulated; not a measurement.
{"formula": "CuCo3S8", "space_group": "R-3", "property": "a calculation that gave no result", "of": {"calculation": "magnetocrystalline anisotropy", "settings": {"functional": "r2SCAN", "self-consistent": false}}, "method": {"name": "magnetocrystalline anisotropy, for the crystal as relaxed in r²SCAN", "program": "dft"}, "notes": ["The remaining notes are on the crystal's structure and ground state.", "Without a U, r²SCAN can turn an insulating sulfide or selenide with moments into a metal, as r²SCAN did GaV₄S₈ in our tests, though most such metals had no gap in HSE06 either.", "r²SCAN can give a metal moments that are too large, or that the real one lacks, and can choose the wrong order."], "structure": {"cell": {"a": 7.911, "c": 9.626}, "sites": [["Cu", "3a", 0, 0, 0], ["Co", "9e", 0.5, 0, 0], ["S", "6c", 0, 0, 0.3903], ["S", "18f", 0.0215, 0.2691, 0.8649]], "relaxed_in": "r²SCAN", "starting_structure": "a calculated one from the Open Quantum Materials Database"}, "ground_state": {"method": "r²SCAN", "program": "dft", "energy_above_hull_meV_per_atom": 34, "magnetic_order": "ferromagnetic"}, "notes_on_the_results": {"notes": ["The anisotropy is not settled, since the spins' response to spin–orbit coupling comes out unstable. An unstable response may be the method's fault, or the calculated collinear order may be no minimum."]}, "run_times": {"this_calculation": ["r²SCAN single point with force-theorem magnetic anisotropy, stopped by an error, 3 runs (12 atoms, 256 k-points, spin-polarised): 33 to 49 s each on 16 vCPUs, summing to 2.0 min."]}}